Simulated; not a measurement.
{"material": "amorphous Al₀.₇Y₀.₃O₁.₅ on 3C-SiC", "family": "amorphous insulators on silicon, germanium and other cubic channels", "design": {"channel": "3C-SiC", "host": "Al", "guest": "Y", "share": 0.3, "nitrogen": 0}, "what": "one periodic stack of amorphous Al₀.₇Y₀.₃O₁.₅ and 3C-SiC(001), with two interfaces", "formula": "Al25Y11C60O74Si70", "method": "A stack is periodic, with two abrupt interfaces on 3C-SiC(001), and has no native oxide, interlayer, hydrogen or fixed charge. Both of the channel's faces end in Si. The insulator has just enough extra anions to take the electrons of the faces' cut bonds. The insulator was melted and quenched between the faces by the learned potential PET-MAD, with every mass set to 25 u, under restraints that keep the channel whole, its back bonds free of anions, the anions apart and the film unpolarised. Then r²SCAN relaxed it for up to about eight steps at one k-point, with the channel's inner planes held, and lined up the two sides by the potentials at their atoms. The insulator's edges are medians over 6 cells of the glass alone, which PET-MAD quenched and r²SCAN relaxed. They are from PBE0 with 1/ε∞ of exact exchange, in one snapshot of PET-MAD's zero-point and 300 K vibrations. The channel's edges are HSE06's at r²SCAN's lattice, with the valence edge raised as spin–orbit coupling raises r²SCAN's. The code is our DFT code, but for the channel's lattice and spin–orbit shift and the glass's ε∞, which are VASP's.", "check_against_measurements": {"summary": "This method failed its check, against internal photoemission from one group on 12 channels and photoemission from seven groups on silicon. Between channels, a change in the insulator's conduction edge over the channel's valence edge was 0.68 eV off (root mean square), where 0.5 was allowed and predicting no change gives 0.70. A change of insulator was 0.69 eV off for electrons, against 0.64, and 0.87 for holes, against 0.92. Without silica, both were about twice as far off as predicting no change. Against internal photoemission, the conduction edges of insulators other than silica lay 0.5 eV too low on silicon, on average, and 0.5 eV too high on germanium. Barriers for holes were 0.7 eV too high on average, and Al₂O₃'s and HfO₂'s on silicon 0.9 to 2.3 eV too high. Nine of the alloy channels weren't compared, SiGe among them. The channel's gap, which the barrier for electrons subtracts, is unchecked, as are the density, the permittivity and the bonds.", "properties": {}}, "caveats": ["The potential feels no long-range field, and it sets where the ions near the interface end up, and so the interface's dipole. Melting eight pairs again in r²SCAN moved their mean barriers by up to 0.7 eV, and the standard errors leave that out.", "A stack has a gap if r²SCAN gives it over 0.3 eV at its one k-point. The others are averaged in, and the mean is unsound if they are the majority.", "By our own rule, a cell is partly crystallised if its cations' strongest Bragg peak is over half a perfect crystal's. Glassy ones have 0.15 to 0.4 of it, and some lie between.", "The hybrid's gaps of these glasses can miss those of real films by about 2 eV either way. Silica's is 9.9 eV against a measured 8.9 (Afanas'ev and Stesmans, 2000)."], "this_stack": {"electron_barrier_ev": 2.482, "hole_barrier_ev": 1.874, "r2scan_gap_at_one_k_point_ev": 2.627}, "mean_of_all_stacks": {"electron_barrier_ev": 2.552, "hole_barrier_ev": 1.806, "percent_with_a_gap": 100.0}, "partly_crystallised": false, "strongest_bragg_peak_of_the_cations": 0.223, "mean_atom_of_the_channel_faces": {"bonds_to_insulator_anions": 2.1, "bonds_to_insulator_cations": 0.0, "bonds_along_the_face": 0.0, "share_with_under_four_bonds": 0.0}, "largest_force_left_ev_angstrom": 0.085, "quench_ps": 14.4, "structure_from_learned_potential": {"lattice_angstrom": [[8.708, 4.354, 0.0], [-4.354, 8.708, 0.0], [0.0, 0.0, 29.381]], "sites_fractional": [["Si", 0.0233, 0.021, 0.4478], ["Si", 0.3071, 0.1056, 0.4403], ["Si", 0.1813, 0.3961, 0.4393], ["Si", 0.4731, 0.4921, 0.4447], ["Si", 0.386, 0.7952, 0.4396], ["Si", 0.6736, 0.8803, 0.448], ["Si", 0.6078, 0.1912, 0.4547], ["Si", 0.9018, 0.3036, 0.4402], ["Si", 0.8303, 0.6025, 0.4492], ["Si", 0.11, 0.7057, 0.44], ["C", 0.247, 0.2517, 0.4048], ["C", 0.3505, 0.9508, 0.4054], ["C", 0.4445, 0.6441, 0.4064], ["C", 0.5494, 0.3475, 0.4116], ["C", 0.6518, 0.0437, 0.413], ["C", 0.7495, 0.7432, 0.4114], ["C", 0.8539, 0.4571, 0.407], ["C", 0.9557, 0.1524, 0.4064], ["C", 0.0492, 0.8592, 0.4091], ["C", 0.1484, 0.5516, 0.4045], ["Si", 0.0997, 0.2, 0.3684], ["Si", 0.1986, 0.9024, 0.3695], ["Si", 0.2985, 0.5979, 0.3683], ["Si", 0.4027, 0.3007, 0.3707], ["Si", 0.5034, 0.0002, 0.3708], ["Si", 0.6004, 0.6954, 0.3711], ["Si", 0.6984, 0.402, 0.3725], ["Si", 0.8007, 0.0975, 0.3724], ["Si", 0.8984, 0.8026, 0.372], ["Si", 0.9986, 0.5016, 0.3686], ["C", 0.15, 0.05, 0.3334], ["C", 0.45, 0.15, 0.3334], ["C", 0.35, 0.45, 0.3334], ["C", 0.65, 0.55, 0.3334], ["C", 0.55, 0.85, 0.3334], ["C", 0.85, 0.95, 0.3334], ["C", 0.75, 0.25, 0.3334], ["C", 0.05, 0.35, 0.3334], ["C", 0.95, 0.65, 0.3334], ["C", 0.25, 0.75, 0.3334], ["Si", 0.0, 0.0, 0.2964], ["Si", 0.3, 0.1, 0.2964], ["Si", 0.2, 0.4, 0.2964], ["Si", 0.5, 0.5, 0.2964], ["Si", 0.4, 0.8, 0.2964], ["Si", 0.7, 0.9, 0.2964], ["Si", 0.6, 0.2, 0.2964], ["Si", 0.9, 0.3, 0.2964], ["Si", 0.8, 0.6, 0.2964], ["Si", 0.1, 0.7, 0.2964], ["C", 0.25, 0.25, 0.2593], ["C", 0.35, 0.95, 0.2593], ["C", 0.45, 0.65, 0.2593], ["C", 0.55, 0.35, 0.2593], ["C", 0.65, 0.05, 0.2593], ["C", 0.75, 0.75, 0.2593], ["C", 0.85, 0.45, 0.2593], ["C", 0.95, 0.15, 0.2593], ["C", 0.05, 0.85, 0.2593], ["C", 0.15, 0.55, 0.2593], ["Si", 0.1, 0.2, 0.2223], ["Si", 0.2, 0.9, 0.2223], ["Si", 0.3, 0.6, 0.2223], ["Si", 0.4, 0.3, 0.2223], ["Si", 0.5, 1.0, 0.2223], ["Si", 0.6, 0.7, 0.2223], ["Si", 0.7, 0.4, 0.2223], ["Si", 0.8, 0.1, 0.2223], ["Si", 0.9, 0.8, 0.2223], ["Si", 1.0, 0.5, 0.2223], ["C", 0.15, 0.05, 0.1852], ["C", 0.45, 0.15, 0.1852], ["C", 0.35, 0.45, 0.1852], ["C", 0.65, 0.55, 0.1852], ["C", 0.55, 0.85, 0.1852], ["C", 0.85, 0.95, 0.1852], ["C", 0.75, 0.25, 0.1852], ["C", 0.05, 0.35, 0.1852], ["C", 0.95, 0.65, 0.1852], ["C", 0.25, 0.75, 0.1852], ["Si", 0.0, 0.0, 0.1482], ["Si", 0.3, 0.1, 0.1482], ["Si", 0.2, 0.4, 0.1482], ["Si", 0.5, 0.5, 0.1482], ["Si", 0.4, 0.8, 0.1482], ["Si", 0.7, 0.9, 0.1482], ["Si", 0.6, 0.2, 0.1482], ["Si", 0.9, 0.3, 0.1482], ["Si", 0.8, 0.6, 0.1482], ["Si", 0.1, 0.7, 0.1482], ["C", 0.25, 0.25, 0.1111], ["C", 0.35, 0.95, 0.1111], ["C", 0.45, 0.65, 0.1111], ["C", 0.55, 0.35, 0.1111], ["C", 0.65, 0.05, 0.1111], ["C", 0.75, 0.75, 0.1111], ["C", 0.85, 0.45, 0.1111], ["C", 0.95, 0.15, 0.1111], ["C", 0.05, 0.85, 0.1111], ["C", 0.15, 0.55, 0.1111], ["Si", 0.0984, 0.1999, 0.0755], ["Si", 0.1992, 0.8984, 0.0746], ["Si", 0.301, 0.6017, 0.0726], ["Si", 0.4007, 0.3023, 0.0754], ["Si", 0.4979, 0.0033, 0.0769], ["Si", 0.5983, 0.6989, 0.0721], ["Si", 0.7022, 0.4027, 0.0718], ["Si", 0.8001, 0.1002, 0.0766], ["Si", 0.9012, 0.797, 0.0736], ["Si", 0.9972, 0.5023, 0.0715], ["C", 0.1492, 0.0498, 0.0387], ["C", 0.448, 0.1506, 0.0392], ["C", 0.3544, 0.4476, 0.0363], ["C", 0.6509, 0.5507, 0.0285], ["C", 0.5457, 0.8596, 0.04], ["C", 0.8471, 0.9518, 0.0407], ["C", 0.7526, 0.2453, 0.0384], ["C", 0.0461, 0.3437, 0.0366], ["C", 0.9517, 0.6545, 0.0316], ["C", 0.2471, 0.7545, 0.0343], ["Si", 0.9954, 0.995, 0.005], ["Si", 0.2945, 0.1138, 0.0043], ["Si", 0.1994, 0.3956, 0.0037], ["Si", 0.5018, 0.471, 0.9934], ["Si", 0.3963, 0.8265, 0.0034], ["Si", 0.6942, 0.9135, 0.0051], ["Si", 0.6036, 0.1892, 0.0043], ["Si", 0.903, 0.2718, 0.9995], ["Si", 0.7995, 0.6362, 0.9912], ["Si", 0.109, 0.699, 0.9896], ["O", 0.2717, 0.5276, 0.8845], ["O", 0.0616, 0.7299, 0.8525], ["Al", 0.3937, 0.516, 0.7794], ["O", 0.8336, 0.7922, 0.788], ["Y", 0.6133, 0.7556, 0.7518], ["O", 0.5964, 0.75, 0.6715], ["O", 0.762, 0.2671, 0.4662], ["O", 0.1513, 0.1898, 0.614], ["O", 0.5806, 0.5237, 0.6349], ["O", 0.7819, 0.086, 0.7473], ["Y", 0.9978, 0.1121, 0.7245], ["Al", 0.283, 0.9624, 0.708], ["O", 0.7424, 0.8666, 0.4984], ["O", 0.7023, 0.4753, 0.8762], ["Al", 0.6597, 0.3961, 0.8242], ["O", 0.3454, 0.0005, 0.6525], ["O", 0.5193, 0.8331, 0.4706], ["Y", 0.7942, 0.0155, 0.8211], ["O", 0.772, 0.5603, 0.498], ["Al", 0.568, 0.3441, 0.6375], ["O", 0.5555, 0.3176, 0.9733], ["O", 0.0419, 0.3558, 0.4696], ["Al", 0.759, 0.1023, 0.6239], ["O", 0.7991, 0.9888, 0.5824], ["O", 0.3388, 0.9769, 0.9724], ["O", 0.4369, 0.1617, 0.4695], ["Al", 0.7905, 0.0237, 0.5262], ["O", 0.2258, 0.1316, 0.7203], ["O", 0.2506, 0.2207, 0.835], ["Al", 0.0449, 0.8505, 0.9037], ["O", 0.0158, 0.4601, 0.6345], ["Al", 0.3374, 0.9708, 0.9089], ["Y", 0.0697, 0.6663, 0.6601], ["O", 0.3078, 0.6617, 0.648], ["Al", 0.1299, 0.4483, 0.7534], ["O", 0.1744, 0.7349, 0.9361], ["O", 0.4326, 0.1094, 0.8903], ["O", 0.0216, 0.0246, 0.7992], ["Al", 0.8501, 0.446, 0.909], ["O", 0.6343, 0.1216, 0.5121], ["Y", 0.379, 0.3322, 0.8928], ["O", 0.9707, 0.48, 0.866], ["Al", 0.7173, 0.6521, 0.6381], ["O", 0.0527, 0.5953, 0.7292], ["O", 0.0007, 0.3277, 0.7456], ["Al", 0.2417, 0.0293, 0.6037], ["O", 0.6475, 0.0505, 0.9762], ["O", 0.3837, 0.8101, 0.8841], ["O", 0.451, 0.3575, 0.561], ["Al", 0.3583, 0.4882, 0.5313], ["O", 0.7333, 0.7836, 0.9749], ["O", 0.295, 0.3995, 0.738], ["O", 0.2014, 0.4279, 0.5585], ["Y", 0.0622, 0.7864, 0.7768], ["Al", 0.9942, 0.2822, 0.6188], ["Al", 0.1267, 0.5587, 0.8541], ["O", 0.4902, 0.1835, 0.7354], ["O", 0.5209, 0.5329, 0.4948], ["Al", 0.3344, 0.7589, 0.5955], ["O", 0.455, 0.678, 0.8023], ["O", 0.2492, 0.748, 0.4684], ["O", 0.0203, 0.8656, 0.9711], ["Y", 0.8316, 0.458, 0.7204], ["O", 0.8987, 0.3009, 0.5693], ["O", 0.4369, 0.506, 0.9437], ["Al", 0.5105, 0.9114, 0.6567], ["O", 0.8396, 0.647, 0.6805], ["Y", 0.9456, 0.4958, 0.5502], ["O", 0.2001, 0.5456, 0.799], ["Al", 0.1684, 0.0622, 0.8327], ["O", 0.3147, 0.4417, 0.4702], ["O", 0.8565, 0.6013, 0.94], ["O", 0.3879, 0.3127, 0.6492], ["Y", 0.4617, 0.1419, 0.8089], ["Al", 0.6532, 0.1509, 0.7126], ["O", 0.9324, 0.0385, 0.4919], ["O", 0.4476, 0.7401, 0.9623], ["O", 0.1183, 0.8803, 0.7108], ["Al", 0.5186, 0.1876, 0.5535], ["O", 0.4921, 0.5656, 0.7281], ["Al", 0.3431, 0.6576, 0.9204], ["O", 0.2531, 0.254, 0.9731], ["O", 0.3821, 0.6536, 0.5514], ["O", 0.7869, 0.6474, 0.5843], ["O", 0.9016, 0.1687, 0.656], ["O", 0.6458, 0.0314, 0.6667], ["Y", 0.6129, 0.7039, 0.5377], ["O", 0.4413, 0.8838, 0.7199], ["O", 0.497, 0.8432, 0.5985], ["O", 0.6794, 0.2153, 0.8268], ["Al", 0.464, 0.6132, 0.6724], ["O", 0.9839, 0.6537, 0.4718], ["O", 0.1755, 0.0571, 0.4696], ["Y", 0.824, 0.6768, 0.8532], ["O", 0.5745, 0.9265, 0.8121], ["O", 0.4741, 0.3931, 0.819], ["Al", 0.2903, 0.2963, 0.5911], ["O", 0.1603, 0.9904, 0.8902], ["O", 0.1491, 0.5297, 0.9768], ["Al", 0.4208, 0.8348, 0.8264], ["O", 0.2899, 0.9463, 0.806], ["O", 0.6293, 0.214, 0.6014], ["O", 0.874, 0.8855, 0.8819], ["O", 0.1845, 0.8601, 0.5949], ["O", 0.8497, 0.3432, 0.9548], ["O", 0.9589, 0.1295, 0.9758], ["Al", 0.3482, 0.2569, 0.7062], ["O", 0.3553, 0.1237, 0.5685], ["O", 0.7364, 0.5124, 0.7848], ["O", 0.6778, 0.3154, 0.6865]]}, "structure_after_r2scan": {"lattice_angstrom": [[8.708, 4.354, 0.0], [-4.354, 8.708, 0.0], [0.0, 0.0, 29.381]], "sites_fractional": [["Si", 0.0233, 0.02, 0.4471], ["Si", 0.3072, 0.1049, 0.4404], ["Si", 0.1826, 0.3963, 0.4395], ["Si", 0.4744, 0.4918, 0.4447], ["Si", 0.3865, 0.7949, 0.4398], ["Si", 0.6744, 0.8785, 0.4482], ["Si", 0.6086, 0.1886, 0.4544], ["Si", 0.902, 0.303, 0.44], ["Si", 0.8303, 0.6007, 0.4488], ["Si", 0.1099, 0.7056, 0.4398], ["C", 0.2474, 0.2517, 0.405], ["C", 0.3507, 0.9504, 0.4055], ["C", 0.4446, 0.6439, 0.4064], ["C", 0.5495, 0.3474, 0.4115], ["C", 0.6529, 0.0418, 0.413], ["C", 0.7495, 0.7421, 0.4114], ["C", 0.8545, 0.4562, 0.4068], ["C", 0.9561, 0.1522, 0.4063], ["C", 0.0495, 0.8588, 0.4088], ["C", 0.1488, 0.5511, 0.4046], ["Si", 0.1003, 0.2001, 0.3686], ["Si", 0.199, 0.9026, 0.3697], ["Si", 0.2989, 0.5978, 0.3685], ["Si", 0.4027, 0.3011, 0.3709], ["Si", 0.5037, 0.9997, 0.3711], ["Si", 0.6001, 0.6953, 0.3712], ["Si", 0.6983, 0.4017, 0.3725], ["Si", 0.8008, 0.0973, 0.3725], ["Si", 0.8984, 0.802, 0.3721], ["Si", 0.999, 0.5016, 0.3687], ["C", 0.15, 0.05, 0.3334], ["C", 0.45, 0.15, 0.3334], ["C", 0.35, 0.45, 0.3334], ["C", 0.65, 0.55, 0.3334], ["C", 0.55, 0.85, 0.3334], ["C", 0.85, 0.95, 0.3334], ["C", 0.75, 0.25, 0.3334], ["C", 0.05, 0.35, 0.3334], ["C", 0.95, 0.65, 0.3334], ["C", 0.25, 0.75, 0.3334], ["Si", 0.0, 0.0, 0.2964], ["Si", 0.3, 0.1, 0.2964], ["Si", 0.2, 0.4, 0.2964], ["Si", 0.5, 0.5, 0.2964], ["Si", 0.4, 0.8, 0.2964], ["Si", 0.7, 0.9, 0.2964], ["Si", 0.6, 0.2, 0.2964], ["Si", 0.9, 0.3, 0.2964], ["Si", 0.8, 0.6, 0.2964], ["Si", 0.1, 0.7, 0.2964], ["C", 0.25, 0.25, 0.2593], ["C", 0.35, 0.95, 0.2593], ["C", 0.45, 0.65, 0.2593], ["C", 0.55, 0.35, 0.2593], ["C", 0.65, 0.05, 0.2593], ["C", 0.75, 0.75, 0.2593], ["C", 0.85, 0.45, 0.2593], ["C", 0.95, 0.15, 0.2593], ["C", 0.05, 0.85, 0.2593], ["C", 0.15, 0.55, 0.2593], ["Si", 0.1, 0.2, 0.2223], ["Si", 0.2, 0.9, 0.2223], ["Si", 0.3, 0.6, 0.2223], ["Si", 0.4, 0.3, 0.2223], ["Si", 0.5, 1.0, 0.2223], ["Si", 0.6, 0.7, 0.2223], ["Si", 0.7, 0.4, 0.2223], ["Si", 0.8, 0.1, 0.2223], ["Si", 0.9, 0.8, 0.2223], ["Si", 1.0, 0.5, 0.2223], ["C", 0.15, 0.05, 0.1852], ["C", 0.45, 0.15, 0.1852], ["C", 0.35, 0.45, 0.1852], ["C", 0.65, 0.55, 0.1852], ["C", 0.55, 0.85, 0.1852], ["C", 0.85, 0.95, 0.1852], ["C", 0.75, 0.25, 0.1852], ["C", 0.05, 0.35, 0.1852], ["C", 0.95, 0.65, 0.1852], ["C", 0.25, 0.75, 0.1852], ["Si", 0.0, 0.0, 0.1482], ["Si", 0.3, 0.1, 0.1482], ["Si", 0.2, 0.4, 0.1482], ["Si", 0.5, 0.5, 0.1482], ["Si", 0.4, 0.8, 0.1482], ["Si", 0.7, 0.9, 0.1482], ["Si", 0.6, 0.2, 0.1482], ["Si", 0.9, 0.3, 0.1482], ["Si", 0.8, 0.6, 0.1482], ["Si", 0.1, 0.7, 0.1482], ["C", 0.25, 0.25, 0.1111], ["C", 0.35, 0.95, 0.1111], ["C", 0.45, 0.65, 0.1111], ["C", 0.55, 0.35, 0.1111], ["C", 0.65, 0.05, 0.1111], ["C", 0.75, 0.75, 0.1111], ["C", 0.85, 0.45, 0.1111], ["C", 0.95, 0.15, 0.1111], ["C", 0.05, 0.85, 0.1111], ["C", 0.15, 0.55, 0.1111], ["Si", 0.0983, 0.1991, 0.0753], ["Si", 0.1997, 0.8981, 0.0746], ["Si", 0.3015, 0.6011, 0.0725], ["Si", 0.4011, 0.3017, 0.0752], ["Si", 0.4983, 0.0026, 0.0768], ["Si", 0.599, 0.6984, 0.0721], ["Si", 0.7024, 0.4017, 0.0718], ["Si", 0.8006, 0.0994, 0.0764], ["Si", 0.9013, 0.7965, 0.0736], ["Si", 0.9976, 0.5018, 0.0714], ["C", 0.1499, 0.0488, 0.0388], ["C", 0.4484, 0.1494, 0.0394], ["C", 0.3552, 0.4472, 0.0362], ["C", 0.6523, 0.5495, 0.0289], ["C", 0.5469, 0.859, 0.0403], ["C", 0.8481, 0.9509, 0.0407], ["C", 0.7529, 0.2442, 0.0386], ["C", 0.0461, 0.3429, 0.0366], ["C", 0.953, 0.6537, 0.032], ["C", 0.2486, 0.7543, 0.0349], ["Si", 0.9964, 0.9939, 0.005], ["Si", 0.2954, 0.1122, 0.0044], ["Si", 0.1999, 0.3942, 0.0038], ["Si", 0.5043, 0.4706, 0.9938], ["Si", 0.3979, 0.8246, 0.0039], ["Si", 0.6953, 0.912, 0.0052], ["Si", 0.6042, 0.1876, 0.0045], ["Si", 0.9031, 0.2704, 0.9997], ["Si", 0.8016, 0.6344, 0.9918], ["Si", 0.1112, 0.6991, 0.9904], ["O", 0.2755, 0.5201, 0.887], ["O", 0.0696, 0.7218, 0.8534], ["Al", 0.4036, 0.5101, 0.7804], ["O", 0.8427, 0.7879, 0.7896], ["Y", 0.6267, 0.7471, 0.754], ["O", 0.6119, 0.7429, 0.6738], ["O", 0.7617, 0.2668, 0.4657], ["O", 0.1653, 0.1869, 0.6158], ["O", 0.5968, 0.518, 0.6365], ["O", 0.793, 0.0749, 0.7486], ["Y", 0.0086, 0.1053, 0.7264], ["Al", 0.2966, 0.9552, 0.7099], ["O", 0.7428, 0.8618, 0.4987], ["O", 0.7074, 0.4723, 0.8762], ["Al", 0.6708, 0.3927, 0.8237], ["O", 0.3596, 0.9935, 0.6543], ["O", 0.5201, 0.8323, 0.4706], ["Y", 0.8034, 0.0114, 0.8228], ["O", 0.7749, 0.5549, 0.4978], ["Al", 0.5839, 0.3389, 0.6409], ["O", 0.5558, 0.3158, 0.9736], ["O", 0.042, 0.3565, 0.4698], ["Al", 0.771, 0.0974, 0.6249], ["O", 0.8072, 0.9851, 0.5825], ["O", 0.3411, 0.9748, 0.9728], ["O", 0.4388, 0.1592, 0.469], ["Al", 0.7926, 0.0171, 0.5264], ["O", 0.2371, 0.1243, 0.7214], ["O", 0.2614, 0.2165, 0.8353], ["Al", 0.0531, 0.8454, 0.9041], ["O", 0.032, 0.4444, 0.6475], ["Al", 0.345, 0.9675, 0.9094], ["Y", 0.0856, 0.6572, 0.6646], ["O", 0.323, 0.6568, 0.6496], ["Al", 0.141, 0.439, 0.7561], ["O", 0.179, 0.7325, 0.9366], ["O", 0.4411, 0.1057, 0.8913], ["O", 0.0321, 0.0179, 0.8006], ["Al", 0.8536, 0.444, 0.9097], ["O", 0.6384, 0.119, 0.5124], ["Y", 0.3949, 0.3305, 0.8928], ["O", 0.9766, 0.4731, 0.8672], ["Al", 0.7317, 0.6492, 0.6388], ["O", 0.0603, 0.5882, 0.7338], ["O", 0.0111, 0.3192, 0.7485], ["Al", 0.2566, 0.0269, 0.6058], ["O", 0.6484, 0.0491, 0.9764], ["O", 0.3911, 0.8059, 0.8851], ["O", 0.4591, 0.3556, 0.5604], ["Al", 0.3643, 0.4866, 0.5321], ["O", 0.735, 0.7813, 0.9754], ["O", 0.3052, 0.393, 0.7391], ["O", 0.2093, 0.4269, 0.561], ["Y", 0.0702, 0.7828, 0.7788], ["Al", 0.0087, 0.2795, 0.623], ["Al", 0.1335, 0.55, 0.8552], ["O", 0.5019, 0.1769, 0.7361], ["O", 0.5241, 0.5326, 0.4944], ["Al", 0.347, 0.7554, 0.5975], ["O", 0.4654, 0.6716, 0.804], ["O", 0.249, 0.7479, 0.4682], ["O", 0.0243, 0.8633, 0.9717], ["Y", 0.8509, 0.4542, 0.7201], ["O", 0.9123, 0.3076, 0.574], ["O", 0.4467, 0.5061, 0.9434], ["Al", 0.5243, 0.904, 0.6592], ["O", 0.8568, 0.6451, 0.6802], ["Y", 0.9493, 0.4946, 0.5479], ["O", 0.2133, 0.5362, 0.8012], ["Al", 0.1789, 0.0584, 0.8334], ["O", 0.3155, 0.442, 0.4708], ["O", 0.8601, 0.5985, 0.9409], ["O", 0.4028, 0.3093, 0.6507], ["Y", 0.4718, 0.1364, 0.8098], ["Al", 0.6659, 0.1434, 0.7142], ["O", 0.93, 0.0348, 0.4907], ["O", 0.4495, 0.7367, 0.9634], ["O", 0.1339, 0.8693, 0.7125], ["Al", 0.5308, 0.1878, 0.5555], ["O", 0.5022, 0.5594, 0.7297], ["Al", 0.3474, 0.6538, 0.9212], ["O", 0.2535, 0.2524, 0.9737], ["O", 0.3894, 0.6514, 0.5525], ["O", 0.798, 0.6419, 0.5843], ["O", 0.9152, 0.1577, 0.6569], ["O", 0.658, 0.0269, 0.6674], ["Y", 0.6191, 0.6985, 0.5388], ["O", 0.4558, 0.8774, 0.7215], ["O", 0.5128, 0.8337, 0.6009], ["O", 0.6893, 0.2119, 0.8268], ["Al", 0.4787, 0.6068, 0.674], ["O", 0.9832, 0.6542, 0.4713], ["O", 0.1744, 0.0573, 0.4693], ["Y", 0.8303, 0.673, 0.854], ["O", 0.5855, 0.9204, 0.8143], ["O", 0.485, 0.3878, 0.8195], ["Al", 0.3026, 0.2945, 0.5927], ["O", 0.1686, 0.9855, 0.8905], ["O", 0.15, 0.5296, 0.9776], ["Al", 0.4316, 0.829, 0.8276], ["O", 0.3013, 0.9418, 0.8072], ["O", 0.6435, 0.2137, 0.6026], ["O", 0.8826, 0.8787, 0.8829], ["O", 0.2003, 0.8592, 0.5956], ["O", 0.8482, 0.3404, 0.955], ["O", 0.9594, 0.1283, 0.976], ["Al", 0.3593, 0.2506, 0.7074], ["O", 0.3698, 0.1213, 0.5708], ["O", 0.7478, 0.5106, 0.7849], ["O", 0.6937, 0.3082, 0.6887]]}, "definitions": "The barrier for holes is the channel's valence edge less the insulator's, and that for electrons is the insulator's conduction edge less the channel's. By our own rule, the glass's valence edge passes over one filled level for every 20 anions, which in oxides usually puts it 0.2 to 0.7 eV under the highest, and with nitrogen can put it further. Its conduction edge passes over up to as many empty levels that are spread over fewer than ten atoms.", "run_times": ["r²SCAN and HSE06 on the channel's crystal in our DFT code (8 atoms): 9 s on 16 vCPUs (AMD EPYC).", "melt, quench and vibrations of the glass with PET-MAD, 6 runs (115 atoms): 1,015 to 2,264 s each on 4 vCPUs (AMD EPYC, Intel Xeon).", "r²SCAN relaxation of the glass in our DFT code, 6 runs (115 atoms): 102 to 998 s each on 16 vCPUs (AMD EPYC, Intel Xeon).", "levels of the glass in our DFT code, once with HSE06 and twice with dielectric-dependent PBE0, 6 runs (115 atoms): 194 to 282 s each on 16 vCPUs (AMD EPYC, Intel Xeon).", "melt and quench of the insulator on the channel with PET-MAD, 10 runs (240 atoms): 453 to 1,575 s each on 16 vCPUs (AMD EPYC, Intel Xeon).", "r²SCAN relaxation of the stack in our DFT code, 10 runs (240 atoms): 89 to 199 s each on 16 vCPUs (Intel Xeon)."]}